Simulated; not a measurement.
{"property": "XPS core-level shifts at a defect", "host": "monoclinic HfO₂", "formula": "HfO2", "space_group": "P2_1/c", "defect": "Lu on a site of Hf next to W on a site of Hf", "symbol": "Lu_Hf–W_Hf(+1)", "charge": 1, "series": ["Core-level shifts of Lu in monoclinic HfO₂", "Core-level shifts of W in monoclinic HfO₂", "Core-level shifts of the host's atoms around a guest on a site of Hf next to W on a site of Hf in monoclinic HfO₂"], "method": "Every value is calculated by DFT, and not measured, in the plane-wave PAW program VASP 6.6.1. The cell has 144 sites, on a lattice from r²SCAN in our DFT code, with one mean-value k-point, a cutoff of 410 eV, a finer grid for the density than usual and the PAW files Hf_sv_GW, Lu, O and W_sv. The start is the lowest state of this charge in an earlier search of many sites, shapes and spins, in r²SCAN and HSE06. Its relaxation is in the meta-GGA r²SCAN, as a closed shell. That state's bonds, charges and core levels are used to choose at most three atoms, within 5.5 Å of the defect. On that structure, r²SCAN, the screened hybrid HSE06 and the GGA PBEsol give each one's binding energy as the difference of two total energies (ΔSCF), without and with a whole core hole. Its electron leaves the cell, the valence electrons relax, and the atoms and the other core electrons are held. The hole has no spin, and there is no spin–orbit coupling. Such an energy holds a constant of the PAW file, so only its shift is given, from a reference in the same supercell. Our own code aligns each cell with the perfect one by its far atoms' core levels, and takes out the potential of a charged defect's images, as Kumagai and Oba's point charges (Phys. Rev. B 89, 195205) in the crystal's calculated static permittivity. Bader charges are from critic2, with the smooth valence density summed in the whole density's basins, so they can differ from all-electron ones. The warm-ups start from neutral atoms' density, which in a charged cell draws a harmless warning from VASP's mixer (BRMIX).", "definitions": "A positive shift is to a higher binding energy. It's that between two peaks of one sample, with one Fermi level, in the limit of few defects. A defect that moves the Fermi level also moves all the peaks together, which isn't counted. A charged defect's own potential is counted, with no screening by free carriers or by a nearby defect of the other sign. The initial-state part is from the Kohn–Sham core level in the ground state, and the screening part is the rest, which is negative where the electrons screen the hole better than at the reference. The final state is the one that an SCF with a closed shell reached, and there are no satellites, widths or intensities. Few atoms lie beside a dilute defect, so a shift doesn't show that its peak could be seen. A small v is a vacancy.", "lab_check": "This method missed its lab check, whose mark was a mean miss of 25%. On 36 shifts of a host's atom with one or two known bonds changed, r²SCAN's mean miss was 0.63 eV, or 56% of the measured shifts' mean size (59% in HSE06 and 52% in PBEsol). Of the 34 that were measured at 0.3 eV or more, it gave 33 the right sign and 1 almost no shift, but it gave the smaller shift of Si–H in silicon the wrong sign. All are lines of O, C, Si, Ge or As, so no metal's line was checked, and none was measured at a lone defect in a bulk crystal. They are of the same bond at a surface, at an interface or in a film, where its strain, screening and charge differ. Our shift was too large in 13 of the 14 where our defect was charged (mostly O–H), and too small in 15 of the 22 where it was neutral. On 6 shifts between two forms of a guest, mostly in heavily doped or implanted samples, r²SCAN's mean miss was 2.55 eV (89%), with every sign right. Most of that miss is from two shifts in SiO₂ between forms of opposite charge, which it made about 2.5 times too large.", "known_error": "In our tests in r²SCAN, a cell about twice as large moved 35 shifts at 16 charged defects by a mean 0.02 eV (1.5% of their mean size) and at most 0.08, and 12 shifts at 6 neutral ones by a mean 0.04 eV (6%) and at most 0.15, at a deep defect in silicon. A cutoff of 600 eV with harder PAW files for the light elements moved 20 shifts by a mean 0.01 eV (0.7%). Like atoms' core levels in the perfect cells differ by up to 0.04 eV, and mostly by under 0.01, so a shift of under 0.1 eV means little. Searching 61 defects again, with three times the random moves, found a lower state at 7 of their 183 stable charges (4%).", "lines": [{"line": "Lu 4d", "atom": "Lu1", "which": "the defect's own Lu", "neighbours_in_r²SCAN": "7 O at 2.13 to 2.35 Å", "Bader_charge_in_r²SCAN_e": 2.21, "against": "the line of Lu_Hf(-1) in the same crystal", "shift_eV": {"r²SCAN": 0.58, "HSE06": 0.61, "PBEsol": 0.56}, "agreement_between_methods": "The three methods agree on the sign. They span 0.05 eV, or 9% of their mean size.", "parts_in_r²SCAN_eV": {"initial_state": 0.6, "screening": -0.02}, "alignment_and_images_included_in_r²SCAN_eV": 0.35, "reference_sites_in_r²SCAN": [{"neighbours": "7 O at 2.14 to 2.33 Å", "Bader_charge_e": 2.2}]}, {"line": "W 4f", "atom": "W2", "which": "the defect's own W", "neighbours_in_r²SCAN": "7 O at 1.86 to 2.21 Å", "Bader_charge_in_r²SCAN_e": 3.06, "against": "the line of W_Hf(+2) in the same crystal", "shift_eV": {"r²SCAN": -0.27, "HSE06": -0.27, "PBEsol": -0.27}, "agreement_between_methods": "The three methods agree on the sign. They span 0.00 eV, or 0% of their mean size.", "parts_in_r²SCAN_eV": {"initial_state": -0.28, "screening": 0.01}, "alignment_and_images_included_in_r²SCAN_eV": -0.26, "reference_sites_in_r²SCAN": [{"neighbours": "7 O at 1.87 to 2.19 Å", "Bader_charge_e": 3.07}]}, {"line": "O 1s", "atom": "O3", "which": "the O whose bonds the defect changes most, or one of several such, which is on or near a site of its own, 1.9 Å from the nearest part of the defect", "neighbours_in_r²SCAN": "1 W at 1.86 Å, 1 Hf at 2.19 Å and 1 Lu at 2.35 Å", "Bader_charge_in_r²SCAN_e": -1.15, "against": "the line of O on the same kind of site in the perfect crystal", "shift_eV": {"r²SCAN": 0.85, "HSE06": 0.89, "PBEsol": 0.8}, "shift_from_the_mean_line_of_all_its_sites_eV": {"r²SCAN": 0.6, "HSE06": 0.63, "PBEsol": 0.56}, "agreement_between_methods": "The three methods agree on the sign. They span 0.09 eV, or 11% of their mean size.", "parts_in_r²SCAN_eV": {"initial_state": 1.27, "screening": -0.42}, "alignment_and_images_included_in_r²SCAN_eV": 0.09, "reference_sites_in_r²SCAN": [{"share": 0.5, "neighbours": "4 Hf at 2.14 to 2.25 Å", "Bader_charge_e": -1.36, "shift_from_the_mean_eV": 0.24}, {"is_this_atom's": true, "share": 0.5, "neighbours": "3 Hf at 2.04 to 2.14 Å", "Bader_charge_e": -1.3, "shift_from_the_mean_eV": -0.24}]}], "structure_in_r²SCAN": {"shape": "One Lu lies on a 7-fold site of Hf, with 7 O at 2.13 to 2.35 Å. One W lies on a 7-fold site of Hf, with 7 O at 1.86 to 2.21 Å. Those two atoms are 3.34 Å apart.", "largest_force_eV_per_Å": 0.03, "triplet_above_the_closed_shell_at_this_structure_and_k_point_eV": 3.02, "nearest_and_most_shifted_atoms": {"columns": "atom, x, y and z (Å from the defect's middle), Bader charge (e), and initial-state shift (eV; Hf 4f, Lu 4d, O 1s and W 4f) from its own site in the perfect crystal, or for one of the defect's own atoms from its reference", "rows": ["Lu1 -1.228 0.217 -1.111 +2.21 +0.60", "W2 1.228 -0.217 1.111 +3.06 -0.28", "O3 -0.284 0.857 0.944 -1.15 +1.27", "O4 0.124 -1.602 1.753 -1.17 +1.51", "O5 0.653 -0.799 -0.676 -1.22 +0.80", "O6 1.873 1.180 2.409 -1.27 +0.88", "O7 2.796 -1.231 0.237 -1.28 +0.69", "O8 -0.031 1.838 -1.808 -1.30 -0.20", "O9 2.320 -1.191 2.691 -1.29 +0.70", "O10 -1.910 -1.282 -2.553 -1.36 -0.05", "O11 2.283 1.320 -0.082 -1.32 +0.38", "O12 -2.756 1.408 -0.015 -1.37 +0.08", "O13 -2.325 -1.350 0.148 -1.35 +0.08", "O14 -2.401 1.332 -2.758 -1.36 -0.07", "Hf15 -3.445 -2.343 -1.519 +2.66 +0.11", "Hf16 -0.782 2.419 -3.682 +2.66 +0.03", "Hf17 -1.674 2.435 1.562 +2.67 +0.39"]}, "references": {"Lu_Hf(-1)": "One Lu lies on a 7-fold site of Hf, with 7 O at 2.14 to 2.33 Å.", "W_Hf(+2)": "One W lies on a 7-fold site of Hf, with 7 O at 1.87 to 2.19 Å."}, "primitive_cell_Å": ["5.1136 0.0000 -0.0068", "0.0000 5.1816 0.0000", "-0.8647 0.0000 5.2237"], "supercell_matrix": [[-1, 2, -1], [1, 2, 1], [2, -1, -1]], "nearest_image_Å": 12.4}, "run_times": ["r²SCAN relaxation in VASP, with core levels and a triplet's single point, 3 runs (144 atoms): 1,009 to 1,594 s each on 16 vCPUs (AMD EPYC).", "r²SCAN relaxation of the perfect cell in VASP, with core levels (144 atoms): 401 s on 16 vCPUs (AMD EPYC).", "r²SCAN single point in VASP, and its Bader charges in critic2, 4 runs (144 atoms): 344 to 600 s each on 16 vCPUs (AMD EPYC, Intel Xeon).", "r²SCAN single points without a core hole and with each, in VASP, from a semilocal warm-up, 4 runs (144 atoms): 464 to 2,830 s each on 16 vCPUs (AMD EPYC, Intel Xeon).", "HSE06 single point without a core hole, in VASP, from a semilocal warm-up, 4 runs (144 atoms): 1,545 to 2,847 s each on 16 vCPUs (AMD EPYC).", "HSE06 single point with a core hole, in VASP, from a semilocal warm-up, 7 runs (144 atoms): 1,078 to 2,248 s each on 16 vCPUs (AMD EPYC, Intel Xeon).", "PBEsol single points without a core hole and with each, in VASP, from a semilocal warm-up, 4 runs (144 atoms): 318 to 1,426 s each on 16 vCPUs (AMD EPYC).", "PBEsol single point without a core hole, in VASP, from a semilocal warm-up (144 atoms): 178 s on 16 vCPUs (AMD EPYC)."]}